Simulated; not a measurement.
{"formula": "Li3Fe4CrO8", "space_group": "C2/m", "property": "band gap", "method": {"name": "HSE06, without phonons or spin–orbit coupling", "program": "dft", "known_error": "In our tests on 44 magnetic insulators of 3d metals, HSE06 missed the measured gap, mostly an edge of absorption, by 0.7 eV on average, and was usually too wide."}, "notes": ["HSE06 can hold up moments and open a false gap in a compound that is really a metal, as many with one d electron or a mixed valence are.", "Coordinates of k are in the reciprocal axes of the conventional cell.", "The remaining notes are on the crystal's structure and ground state.", "r²SCAN+U can choose the wrong magnetic order, or give one to a crystal that really has none."], "caution": "The crystal's structure or ground state is in some doubt; see the notes after the results.", "values": {"band_gap_eV": 0.8, "gap_type": "direct", "valence_top_at": "zone-boundary point k = (1, 0, 0)", "conduction_bottom_at": "zone-boundary point k = (1, 0, 0)", "least_direct_gap_eV": 0.8, "sizes_of_the_largest_moments_within_atomic_spheres_μB": {"Fe": 4.01, "Cr": 2.48, "O": 0.21}}, "structure": {"cell": {"a": 10.256, "b": 5.944, "c": 6.027, "beta": 125.34}, "sites": [["Li", "2a", 0, 0, 0], ["Li", "4e", 0.25, 0.25, 0], ["Fe", "2b", 0, 0.5, 0], ["Fe", "2c", 0, 0, 0.5], ["Fe", "4f", 0.25, 0.25, 0.5], ["Cr", "2d", 0, 0.5, 0.5], ["O", "4i", 0.2564, 0, 0.7393], ["O", "4i", 0.2591, 0, 0.2747], ["O", "8j", 0.0053, 0.2573, 0.2701]], "relaxed_in": "r²SCAN+U (U = 2.5 eV on Fe and 1 eV on Cr)", "starting_structure": "a calculated one from the Alexandria database"}, "ground_state": {"method": "r²SCAN+U", "program": "dft", "energy_above_hull_meV_per_atom": 27, "band_gap_eV": 0.48, "magnetic_order": "ferrimagnetic"}, "notes_on_the_results": {"notes": ["Both edges belong to the minority spin.", "The remaining notes are on the crystal's structure and ground state.", "The lowest calculated mixture of competing phases rests on the fitted energy of Fe, with which that metal's compounds are usually off by 0.1 eV for each of its atoms, and seldom by over 0.3. Alloys and other metal-rich compounds of Fe are left out in r²SCAN+U, and one of them might lower the mixture."]}, "run_times": {"this_property": ["HSE06 single point with band energies, 2 runs (16 atoms, 48 k-points, bands at 4 k-points, spin-polarised): 58 to 60 s each on 16 vCPUs (Intel Xeon).", "PBEsol+U single point, 2 runs (16 atoms, 16 k-points, spin-polarised): 9 s each on 4 vCPUs (Intel Xeon).", "PBEsol+U search for the lowest filling of the orbitals (16 atoms, 16 k-points, spin-polarised, light settings): 47 s on 4 vCPUs (Intel Xeon).", "Together these used 36 vCPU-minutes."]}}